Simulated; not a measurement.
{"formula": "CrRh3Pt12", "space_group": "P4/mmm", "property": "Bader charges", "method": {"name": "r²SCAN, with Bader's analysis of the density", "program": "our DFT code", "known_error": "In our tests on over 100 crystals, our DFT code's and VASP's mean charges of an element differed by 0.01 e in the median, and by about 0.3 e at most, in perchlorates, where our DFT code's match a calculation with all the electrons."}, "notes": ["Sites are numbered by element in the order of the structure's list, and are given only where an element's atoms differ by 0.05 e or more.", "A Bader charge is not an oxidation state: in a salt it's usually smaller, and in an alloy it also counts how the atoms share the space.", "Our own script averages the atoms' charges, and gives any maximum of the density on a bond between two like atoms of a non-metal or metalloid to those atoms.", "Electrons between the atoms, as in an electride, count as an atom's unless the density has a maximum there.", "The values leave out spin–orbit coupling.", "The remaining notes are on the crystal's structure and ground state.", "r²SCAN puts the magnetic metals Cr, Fe and Co too low in energy beside many of their compounds, so one that has been made can seem unstable, most of all where that element is among its competing phases.", "r²SCAN can give a metal moments that are too large, or that the real one lacks, and can choose the wrong order."], "caution": "The crystal's structure or ground state is in some doubt; see the notes after the results.", "structure": {"cell": {"a": 3.901, "c": 15.679}, "sites": [["Cr", "1a", 0, 0, 0], ["Rh", "1b", 0, 0, 0.5], ["Rh", "2g", 0, 0, 0.2509], ["Pt", "1c", 0.5, 0.5, 0], ["Pt", "1d", 0.5, 0.5, 0.5], ["Pt", "2h", 0.5, 0.5, 0.2491], ["Pt", "4i", 0, 0.5, 0.1237], ["Pt", "4i", 0, 0.5, 0.3751]], "relaxed_in": "r²SCAN", "starting_structure": "a calculated one from the Alexandria database"}, "values": {"mean_charges_e": {"Cr": 1.19, "Rh": 0.28, "Pt": -0.17}, "charges_of_unlike_sites_e": {"Pt1": -0.35, "Pt2": -0.09, "Pt3": -0.11, "Pt4": -0.25, "Pt5": -0.09}, "mean_basin_volumes_Å3": {"Cr": 9.4, "Rh": 13.4, "Pt": 15.7}}, "ground_state": {"method": "r²SCAN", "program": "our DFT code", "energy_above_hull_meV_per_atom": 11, "magnetic_order": "ferrimagnetic"}, "notes_on_the_results": {"notes": ["The remaining notes are on the crystal's structure and ground state.", "The ground state leaves out spin–orbit coupling, which is strong on Rh, and can change or remove the moments, and with them the order and any gap."]}, "run_times": {"this_property": ["Our DFT code, r²SCAN single point with Bader charges (16 atoms, 864 k-points, spin-polarised): 74 s on 16 vCPUs (AMD EPYC)."]}}